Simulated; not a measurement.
{"defect": "interstitial H", "place": "5.4 Å into the amorphous HfO₂ from interface 1, the upper (110) face of GaAs under HfO₂", "stack": "HfO₂ on GaAs(110)", "series": ["interstitial H in a stack of HfO₂ on GaAs(110), by its depth at interface 2, the lower (110) face of GaAs under HfO₂"], "model": "The clean cell has 217 atoms and is 11.3 × 12.0 Å in the plane. It repeats 16 Å of GaAs and 11 Å of amorphous HfO₂, with no vacuum. The cell is a periodic stack of 16 Å of GaAs(110), at its own r²SCAN lattice in the plane, and 11 Å of amorphous HfO₂, of about 9.7 g/cm³. The channel's two faces have 10 As–Hf, 10 Ga–O, 2 Ga–H and 2 As–H bonds. The film has just enough oxygen to close every shell. The learned potentials NEP89 and PET-MAD melted the film and cooled it over about 160 ps, with restraints that kept the faces' chosen bonds, the layers and a small dipole, and kept it from crystallising. It was chosen from several such quenches for a clean gap and a weak field in the channel, in r²SCAN. r²SCAN made and undid 12 defects in it, to let it settle, and relaxed its atoms and its period. A real interface has many local structures, and this is only one model. Its faces' As was allowed to bond to the film's metal but not to O, which sets a large dipole. One As atom there is threefold. In HSE06 the film's bands, and probably its defects' levels with them, lie 1.1 eV lower against the channel than on a cation-terminated (001) face, and the barrier for electrons is 1.0 eV in place of 2.1.", "method": "Plane-wave PAW DFT in our DFT code, with waves that fade out about a cutoff of 510 eV and end at 561, the one k-point (¼, ¼, ¼) and 0.01 eV of Gaussian smearing. The meta-GGA r²SCAN and the screened hybrid HSE06 each relaxed all the atoms, at a fixed lattice. The learned potential PET-MAD, which knows no charge, relaxed 66 starts near this site and proposed 32 forms. Rough neutral single points, and then the relaxed states' orbitals, suggested which charges could be stable with the Fermi level between about -1.6 and 2.1 eV on HSE06's scale below. No charge past ±4 was tried, nor past ±2 in a cell that differs from the clean one only by an O atom or an added H. r²SCAN relaxed the likeliest forms, and some that were built by rule, with the charge +1, 0 or −1. In each charge that it held, it also relaxed any new form among the lowest two that another learned potential found from those forms and 32 or more distortions. That search had two rounds, whose starts and forms are counted together, repeats included. The second had more and other distortions, and handed up to twice as many forms to r²SCAN. HSE06 relaxed the lowest of them and further starts, with the charge +1, 0 or −1. Each charge's lowest state was then solved again, in every functional, with a free spin and a search for lower electronic states. A charge counts only if it stays at the defect. Its periodic images are removed by this study's own solution of Komsa and Pasquarello's model, with a Gaussian charge and a fitted dipole between layers of calculated permittivity, lined up at the far atoms. As a check, HSE06 relaxed each state again in a cell of twice the area, without that search. A layer's band edges are calculated apart, in the same functional on a k-mesh, and lined up by the potential at its inner atoms. They are the bulk material's, and lack a thin layer's confinement, though a monolayer's are those of the lone sheet. A crystal's have r²SCAN's shift from spin–orbit coupling, which nothing else has, and a glass's lie in the tails of its bands. No energy has vibrations or temperature.", "known_errors": "Against 10 measured levels of dangling bonds at Si and SiC under SiO₂, HSE06 was 0.58 eV off on average (28% of the gap). That failed our check, as it did no better between like cases than predicting no change. On Si its +1/0 levels were on average 0.31 eV too low (28%), and its 0/−1 levels 0.13 eV too high (12%). On SiC those of a C adatom over a second-layer C, which may not be the measured centre, were 2.01 eV too high (62%). Against 46 measured levels of main-group defects in bulk crystals, placed in the middle of such stacks' channels, HSE06 gave a value for 43, and was 0.13 eV off on average (7% of the gap). That missed our marks, but beat predicting no change between like cases. Against 24 measured levels of transition metals placed likewise, HSE06 was 0.18 eV off on average (13% of the gap). That passed our check. Against 9 measured levels in insulators, which are less surely assigned, HSE06 gave a value for 7, and was 0.54 eV off on average (8% of the insulator's calculated gap), mostly too low. That missed our marks, but beat predicting no change between like cases. Against 36 measured valence offsets at insulators, HSE06 was 0.73 eV off on average (36% of their size), mostly too low. That missed our marks, but beat predicting no change between like cases. HSE06's isotropic hyperfine couplings were a median of 22% from 9 measured ones. That missed our marks, but beat predicting no change between like cases. This stack's HSE06 barrier for holes from GaAs into amorphous HfO₂, as a mean over its interfaces, is 0.92 eV (38%) over the median of 3 laboratories' measurements, which span 0.8 eV. This stack's HSE06 barrier for electrons from the valence edge of GaAs into amorphous HfO₂, as a mean over its interfaces, is 1.04 eV (32%) under one laboratory's measurement. A 4×4 k-mesh moved r²SCAN's formation energies of seven defects by up to 0.03 eV (about 1%) in a stack on Si that is 12 Å wide, and a Si vacancy's by 0.18 eV (about 5%) in one of 11 Å. The search for forms had one round unless the method says two, and it can miss a lower one, above all in a glass. After one round, a harder search put some charge over 0.1 eV lower in r²SCAN in 18 of 70 random defects, by 0.55 eV on average (19% of those formation energies) and up to 1.3. After two, a third round did so in 8 of 50 others, by 0.47 eV on average (23% of those formation energies) and up to 1.0. A state with fewer than two unpaired electrons had our DFT code's light search for lower electronic states, and its standard one lowered none of 180 such states. In 139 defects, VASP's r²SCAN levels on the same structures differed by 0.02 eV on average (0.8% of the first layer's HSE06 gap).", "notes": ["In HSE06's charge 0 the H is no atom or hydride, but still a proton on an anion, and each electron beyond charge +1 lies on the stack's own atoms beside it.", "The defect may have further levels in its own layer's wider gap, since a charge whose orbital lies in the bands of GaAs can't be kept on it here.", "At a level outside the gap of GaAs, one of the two charges would in time give its carrier to those bands. It stays at the defect here, since this thin cell's gap is wider or its own atoms hold it."], "conventions": "Edges, levels and orbitals count from each functional's own valence edge of GaAs, where that layer comes nearest to the defect. A formation energy has the Fermi level there, and exchanges atoms with H₂ molecules. Atoms keep their numbers in the clean stack. The near atoms' places count from the defect's centre, with z across the layers. Each is at its periodic image nearest that, so a bond may cross the cell's edge. An IAO charge is an atom's charge in our DFT code's intrinsic atomic orbitals. A distortion includes any shift of whole layers against each other, which so small a cell can exaggerate.", "band_edges_eV": {"HSE06": {"GaAs": {"valence": 0.0, "conduction": 1.25}, "amorphous HfO₂": {"valence": -3.41, "conduction": 2.15}}, "HISS": {"GaAs": {"valence": 0.0, "conduction": 1.62}, "amorphous HfO₂": {"valence": -3.86, "conduction": 2.5}}, "TASK": {"GaAs": {"valence": 0.0, "conduction": 1.56}, "amorphous HfO₂": {"valence": -3.06, "conduction": 2.26}}, "r²SCAN": {"GaAs": {"valence": 0.0, "conduction": 0.85}, "amorphous HfO₂": {"valence": -2.86, "conduction": 1.58}}, "G₀W₀ from HSE06, in the bulk crystal, on HSE06's scale, with no like correction to the defect's levels": {"known_error": "G₀W₀'s edges aren't shown to be better than the hybrids'. It has no vertex terms or vibrations, its gap of Si is 1.41 eV, or 26% over the 1.12 measured at room temperature, and a start from r²SCAN made seven crystals' gaps 6 to 15% narrower.", "GaAs": {"valence": -0.58, "conduction": 0.91}}}, "lowest held charges as the Fermi level rises through the gap of GaAs": {"HSE06": ["+1", "−1"], "HISS": ["+1", "−1"], "TASK": ["+1", "−1"], "r²SCAN": ["−1"]}, "charge_transition_levels": [{"charges": "+1/0", "eV": {"HSE06": 1.6, "HISS": 1.76, "TASK": 1.77, "r²SCAN": 1.36}, "against GaAs": {"over the conduction edge": ["HSE06", "HISS", "TASK", "r²SCAN"]}, "in_HSE06": {"both_charges_can_be_the_lowest": false, "mass_weighted_distortion_angstrom_root_u": 15.7, "note": "The two charges differ in their bonds, so the distortion and any relaxation energy include that rebonding, which may have a barrier.", "from the edges of GaAs, eV": {"over_valence": 1.6, "under_conduction": -0.35}, "from the edges of amorphous HfO₂, eV": {"over_valence": 5.01, "under_conduction": 0.55}, "at the fixed atoms of charge 0": {"vertical_level_eV": 0.36, "relaxation_energy_eV": 1.24}, "eV in a cell of twice the area": 1.7}}, {"charges": "+1/−1", "eV": {"HSE06": 0.14, "HISS": 0.26, "TASK": 0.1, "r²SCAN": -0.13}, "against GaAs": {"in the gap": ["HSE06", "HISS", "TASK"], "under the valence edge": ["r²SCAN"]}, "in_HSE06": {"both_charges_can_be_the_lowest": true, "mass_weighted_distortion_angstrom_root_u": 21.2, "note": "The two charges differ in their bonds, so the distortion and any relaxation energy include that rebonding, which may have a barrier.", "from the edges of GaAs, eV": {"over_valence": 0.14, "under_conduction": 1.11}, "from the edges of amorphous HfO₂, eV": {"over_valence": 3.55, "under_conduction": 2.01}, "eV in a cell of twice the area": 0.21}}, {"charges": "0/−1", "eV": {"HSE06": -1.33, "HISS": -1.25, "TASK": -1.57, "r²SCAN": -1.61}, "against GaAs": {"under the valence edge": ["HSE06", "HISS", "TASK", "r²SCAN"]}, "in_HSE06": {"both_charges_can_be_the_lowest": false, "mass_weighted_distortion_angstrom_root_u": 12.3, "note": "The two charges differ in their bonds, so the distortion and any relaxation energy include that rebonding, which may have a barrier.", "from the edges of GaAs, eV": {"over_valence": -1.33, "under_conduction": 2.57}, "from the edges of amorphous HfO₂, eV": {"over_valence": 2.08, "under_conduction": 3.47}, "eV in a cell of twice the area": -1.28}}], "U = E(q+1) + E(q−1) − 2E(q), in eV, by q": {"0": {"HSE06": -2.93, "HISS": -3.01, "TASK": -3.34, "r²SCAN": -2.97}}, "charge_states": [{"charge": "+1", "formation_energy_eV": {"HSE06": 0.45, "HISS": 0.34, "r²SCAN": 0.71}, "in_HSE06": {"net_spin_moment_mu_B": 0, "atoms": [{"atom": "H218", "bonds_angstrom": {"O166": 0.974}, "iao_charge": 0.37}, {"atom": "Hf128", "bonds_angstrom": {"O210": 1.986, "O134": 2.009, "O129": 2.05, "O121": 2.05, "O122": 2.114}, "iao_charge": 1.56, "iao_charge_in_the_clean_stack": 1.56}, {"atom": "O156", "bonds_angstrom": {"Hf213": 2.152, "Hf208": 2.162, "Hf169": 2.193}, "bond_angles_degrees": [98.2, 127.2, 134.4], "iao_charge": -0.83, "iao_charge_in_the_clean_stack": -0.84}, {"atom": "O204", "bonds_angstrom": {"Hf140": 2.093, "Hf113": 2.108, "Hf117": 2.316}, "bond_angles_degrees": [94.6, 96.0, 145.6], "iao_charge": -0.83, "iao_charge_in_the_clean_stack": -0.82}, {"atom": "Hf216", "bonds_angstrom": {"O163": 2.001, "O121": 2.003, "O178": 2.056, "O166": 2.125, "O137": 2.16, "O124": 2.286}, "iao_charge": 1.54, "iao_charge_in_the_clean_stack": 1.54}], "new_bonds_angstrom": {"Hf117–O204": 2.32, "O137–Hf216": 2.16, "O166–H218": 0.97}, "broken_bonds_angstrom": {"Hf128–O156": 2.93, "O204–Hf216": 3.22}, "largest_move_of_a_host_atom_angstrom": {"within 5 Å": 0.65, "beyond": 0.26}, "included_correction_for_periodic_images_eV": 0.03, "near_atoms_angstrom": {"H218": [-0.08, 0.27, -0.12], "O166": [-0.09, 0.89, -0.87], "O196": [-0.46, -1.48, -0.17], "O126": [-0.01, 0.01, 2.28], "Hf202": [-0.32, -0.9, -2.17], "O217": [2.28, -0.37, 0.81], "O124": [-2.47, 0.54, 0.81], "Hf147": [0.43, -2.08, 1.63], "Hf140": [1.58, 1.26, 1.9], "Hf216": [-1.84, 2.1, -0.73], "Hf195": [-2.48, -1.53, 0.25], "O150": [-2.47, -0.51, -1.75], "O210": [2.49, 2.12, 0.16], "O204": [0.25, 2.85, 1.61], "O158": [-1.85, -1.81, 2.17], "O206": [2.78, -0.51, -1.87], "O136": [0.95, -2.48, -2.28], "O121": [-0.49, 3.39, -1.47], "Hf128": [1.53, 3.3, -1.12], "Hf213": [3.75, 0.62, -0.55], "O122": [1.3, 2.25, -2.94], "O137": [-2.34, 2.11, -2.83], "O163": [-2.29, 3.54, 0.58], "Hf208": [2.54, 0.69, -3.58], "O178": [-3.89, 2.06, -0.74], "Hf113": [-1.41, 3.9, 2.38], "O156": [3.81, 1.88, -2.29], "O129": [1.19, 4.91, 0.1], "Hf117": [1.82, 4.49, 2.08], "O134": [3.02, 4.47, -1.8], "Hf169": [4.89, 3.71, -2.82]}}, "change of HSE06's formation energy in a cell of twice the area, eV": -0.15, "higher_forms_without_the_electronic_search": {"HSE06": [{"eV_higher": 0.05, "net_spin_moment_mu_B": 0, "new_bonds_angstrom": {"O166–H218": 0.98}}], "r²SCAN": [{"eV_higher": 0.08, "net_spin_moment_mu_B": 0, "new_bonds_angstrom": {"O166–H218": 0.98}}, {"eV_higher": 0.39, "net_spin_moment_mu_B": 0, "new_bonds_angstrom": {"O196–H218": 1.03, "Hf202–H218": 2.21}}, {"eV_higher": 0.71, "net_spin_moment_mu_B": 0, "new_bonds_angstrom": {"O126–H218": 0.98}}, {"eV_higher": 0.83, "net_spin_moment_mu_B": 0, "new_bonds_angstrom": {"O116–Hf195": 2.34, "Hf117–O204": 2.3, "O124–H218": 0.99, "O137–Hf216": 2.06}, "broken_bonds_angstrom": {"O124–Hf216": 3.03, "Hf128–O171": 3.04, "O204–Hf216": 3.27}}]}}, {"charge": "0", "formation_energy_eV": {"HSE06": 2.05, "HISS": 2.1, "r²SCAN": 2.07}, "in_HSE06": {"net_spin_moment_mu_B": 1, "atoms": [{"atom": "H218", "bonds_angstrom": {"O166": 0.981}, "iao_charge": 0.36}, {"atom": "Hf202", "bonds_angstrom": {"O151": 2.087, "O136": 2.112, "O112": 2.128, "O150": 2.156, "O196": 2.199, "O166": 2.205}, "iao_charge": 1.37, "iao_charge_in_the_clean_stack": 1.54}], "new_bonds_angstrom": {"O166–H218": 0.98}, "largest_move_of_a_host_atom_angstrom": {"within 5 Å": 0.44, "beyond": 0.23}, "hirshfeld_spins": {"Hf202": 0.38, "Hf172": 0.24}, "hyperfine_couplings_MHz": [{"atom": "Hf202", "isotope": "Hf-177", "isotropic": 237.9, "principal_values": [222.6, 229.8, 261.2]}, {"atom": "Hf172", "isotope": "Hf-177", "isotropic": 142.1, "principal_values": [133.9, 137.5, 154.8]}, {"atom": "O137", "isotope": "O-17", "isotropic": -40.8, "principal_values": [-51.3, -35.9, -35.4]}, {"atom": "O166", "isotope": "O-17", "isotropic": -20.6, "principal_values": [-23.1, -19.5, -19.1]}], "localised_orbitals": [{"eV": 0.57, "spin": "up", "filling": 1.0, "share_on_the_near_atoms": 0.45, "largest_shares": {"Hf202": 0.31, "Hf172": 0.17, "O137": 0.08, "O122": 0.05}}], "included_correction_for_periodic_images_eV": 0.0, "near_atoms_angstrom": {"H218": [0.0, 0.0, 0.0], "O166": [0.05, 0.76, -0.62], "O196": [-0.47, -1.54, -0.12], "Hf202": [-0.35, -0.76, -2.17], "O126": [0.01, -0.12, 2.38], "O217": [2.34, -0.31, 0.76], "Hf216": [-1.51, 2.12, -0.17], "Hf140": [1.47, 1.22, 1.82], "O124": [-2.44, 0.44, 0.96], "Hf147": [0.43, -2.15, 1.66], "O204": [-0.22, 2.49, 1.52], "Hf195": [-2.46, -1.59, 0.31], "O150": [-2.45, -0.64, -1.7], "O210": [2.37, 2.28, 0.16], "O136": [0.99, -2.4, -2.23], "O206": [2.9, -0.41, -1.84], "O158": [-1.86, -1.88, 2.25], "O112": [1.0, -0.54, -3.8], "O151": [-1.2, -2.09, -3.53]}}, "change of HSE06's formation energy in a cell of twice the area, eV": -0.05}, {"charge": "−1", "formation_energy_eV": {"HSE06": 0.72, "HISS": 0.85, "r²SCAN": 0.45}, "in_HSE06": {"net_spin_moment_mu_B": 0, "atoms": [{"atom": "H218", "bonds_angstrom": {"Hf216": 1.93, "Hf140": 2.01}, "bond_angles_degrees": [121.1], "iao_charge": -0.29}, {"atom": "O171", "bonds_angstrom": {"Hf131": 2.039, "Hf182": 2.119, "Hf128": 2.461}, "bond_angles_degrees": [98.0, 126.8, 129.3], "iao_charge": -0.84, "iao_charge_in_the_clean_stack": -0.83}, {"atom": "Hf172", "bonds_angstrom": {"O102": 1.962, "O122": 2.04, "O137": 2.056, "O121": 2.129, "O166": 2.15, "O135": 2.185}, "iao_charge": 1.53, "iao_charge_in_the_clean_stack": 1.53}, {"atom": "O173", "bonds_angstrom": {"Hf131": 1.942, "Hf179": 1.946}, "bond_angles_degrees": [156.4], "iao_charge": -0.71, "iao_charge_in_the_clean_stack": -0.76}, {"atom": "Hf182", "bonds_angstrom": {"O135": 1.974, "O145": 2.045, "O120": 2.062, "O100": 2.09, "O171": 2.119}, "iao_charge": 1.61, "iao_charge_in_the_clean_stack": 1.6}], "new_bonds_angstrom": {"Hf117–O204": 2.68, "Hf140–H218": 2.01, "O166–Hf172": 2.15, "Hf216–H218": 1.93}, "broken_bonds_angstrom": {"O171–Hf172": 3.11, "O173–Hf182": 3.44}, "largest_move_of_a_host_atom_angstrom": {"within 5 Å": 1.19, "beyond": 0.86}, "included_correction_for_periodic_images_eV": 0.05, "near_atoms_angstrom": {"H218": [0.16, 0.86, 0.2], "O196": [-0.52, -1.47, -0.13], "O166": [-0.79, 1.0, -1.96], "Hf202": [-0.44, -0.93, -2.12], "Hf216": [-1.35, 2.0, -0.18], "O217": [2.31, -0.32, 0.76], "O126": [-0.05, -0.11, 2.5], "Hf140": [1.36, 1.21, 1.78], "O124": [-2.47, 0.39, 0.98], "Hf147": [0.37, -2.1, 1.67], "Hf195": [-2.52, -1.65, 0.3], "O204": [-0.11, 2.7, 1.56], "O150": [-2.61, -0.85, -1.71], "O210": [2.31, 2.29, 0.1], "O206": [2.78, -0.37, -1.81], "O158": [-1.89, -1.9, 2.26], "O136": [0.97, -2.54, -2.23], "O121": [-0.45, 3.37, -1.37], "Hf128": [1.62, 3.47, -1.43], "O122": [1.25, 2.32, -3.14], "Hf172": [-0.76, 2.65, -3.35], "O137": [-2.67, 1.89, -3.4], "Hf179": [0.68, -2.89, -4.22], "O120": [-0.65, -5.21, -1.23], "O135": [-1.93, 4.49, -3.32], "O171": [0.92, 5.24, -2.99], "O102": [-1.11, 3.11, -5.22], "O173": [2.01, -4.29, -4.0], "O145": [-2.69, -4.73, -3.08], "O100": [-0.57, -4.53, -4.77], "Hf182": [-0.96, -5.82, -3.17], "Hf131": [2.75, -5.94, -3.3]}}, "change of HSE06's formation energy in a cell of twice the area, eV": -0.01, "higher_forms_without_the_electronic_search": {"HSE06": [{"eV_higher": 0.19, "net_spin_moment_mu_B": 0, "new_bonds_angstrom": {"Hf140–O166": 2.76, "Hf172–H218": 1.97, "Hf202–H218": 1.95}}], "r²SCAN": [{"eV_higher": 0.16, "net_spin_moment_mu_B": 0, "new_bonds_angstrom": {"Hf140–O166": 2.75, "Hf172–H218": 1.97, "Hf202–H218": 1.95}}, {"eV_higher": 0.49, "net_spin_moment_mu_B": 0, "new_bonds_angstrom": {"Hf128–O166": 2.4, "Hf131–O143": 2.77, "O150–Hf216": 2.33, "Hf162–O206": 2.43, "O166–Hf208": 2.11, "O166–Hf213": 2.27, "Hf202–H218": 2.11, "Hf216–H218": 1.94}, "broken_bonds_angstrom": {"O150–Hf199": 3.24, "O166–Hf216": 3.75}}, {"eV_higher": 0.59, "net_spin_moment_mu_B": 0, "new_bonds_angstrom": {"Hf117–H218": 2.04, "Hf128–H218": 2.03, "Hf140–H218": 2.09, "Hf198–O204": 2.3}, "broken_bonds_angstrom": {"Hf128–O156": 3.03}}, {"eV_higher": 0.86, "net_spin_moment_mu_B": 0, "new_bonds_angstrom": {"Hf174–H218": 1.87, "Hf202–H218": 1.84}}, {"eV_higher": 0.94, "net_spin_moment_mu_B": 0, "new_bonds_angstrom": {"Hf113–H218": 2.04, "Hf117–O204": 2.25, "Hf128–O204": 2.28, "Hf198–H218": 2.08, "Hf216–H218": 1.95}, "broken_bonds_angstrom": {"Hf128–O156": 3.16}}, {"eV_higher": 0.97, "net_spin_moment_mu_B": 0, "new_bonds_angstrom": {"Hf113–H218": 2.03, "Hf117–O204": 2.15, "Hf128–O204": 2.51, "O137–Hf216": 2.52, "Hf198–H218": 2.19, "Hf216–H218": 1.95}, "broken_bonds_angstrom": {"Hf128–O156": 3.13, "Hf128–O171": 2.99, "O204–Hf216": 3.02}}]}}], "agreement_of_the_functionals": {"formation_energies_of_one_sign": "3 of 3"}, "run_times": ["r²SCAN relaxation in our DFT code, 22 runs (217 to 218 atoms): 143 to 1,346 s each on 16 vCPUs (AMD EPYC, Intel Xeon, Intel Xeon 6975P-C).", "search of the defect's forms with the learned potential PET-MAD, 2 runs (218 atoms): 277 to 400 s each on 16 vCPUs (AMD EPYC).", "r²SCAN single point with a search for lower states in our DFT code, 4 runs (217 to 218 atoms): 247 to 504 s each on 32 vCPUs (AMD EPYC, Intel Xeon).", "r²SCAN rough single points on the proposed forms in our DFT code, 7 runs (218 atoms): 156 to 393 s each on 16 vCPUs (AMD EPYC, AMD EPYC 9755, Intel Xeon).", "r²SCAN relaxation in our DFT code, 3 runs (218 atoms): 280 to 1,633 s each on 32 vCPUs (AMD EPYC, Intel Xeon).", "relaxations with a learned potential, and not DFT, 6 runs (218 atoms): 8 to 20 s each on one shared H100.", "HSE06 relaxation in our DFT code, 6 runs (217 to 218 atoms): 377 to 1,102 s each on 32 vCPUs (AMD EPYC, Intel Xeon).", "HSE06 single point with a search for lower states in our DFT code, 5 runs (217 to 218 atoms): 73 to 84 s each on one H100.", "HISS single point with a search for lower states in our DFT code, 3 runs (218 atoms): 96 to 120 s each on one H100.", "HISS single point with a search for lower states in our DFT code (217 atoms): 97 s on one H200.", "TASK single point with a search for lower states in our DFT code, 3 runs (218 atoms): 223 to 496 s each on 32 vCPUs (AMD EPYC).", "TASK single point with a search for lower states in our DFT code (217 atoms): 24 s on one H200.", "HSE06 relaxation in our DFT code (434 atoms): 2,775 s on 60 vCPUs (AMD EPYC).", "HSE06 relaxation in our DFT code, 3 runs (435 atoms): 93 to 200 s each on one H100."]}